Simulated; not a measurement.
{"property": "hyperfine couplings of a paramagnetic defect, as ESR and ENDOR would see them", "host": "monoclinic ZrO₂", "formula": "ZrO2", "defect": "Si on a site of Zr next to Si on a site of Zr", "symbol": "Si_Zr–Si_Zr", "charge": 1, "spin_S": "1/2", "method": "Every coupling is calculated by DFT, and not measured, in the plane-wave PAW program VASP 6.6.1 (a patched build), with the tensors as in Szász, Hornos, Marsman and Gali (Phys. Rev. B 88, 075202). Each is under its method's name: the screened hybrid HSE06; DD-PBE0, an unscreened hybrid with a share of 1/ε∞ = 0.206 of exact exchange (with ε∞ from r²SCAN in our DFT code); the meta-GGA r²SCAN; or the GGA PBEsol. With less exact exchange a trapped carrier tends to spread further. The cell has 144 sites, on r²SCAN's lattice from our DFT code, with the Γ point alone, a cutoff of 400 eV and the PAW files O, Si_GW and Zr_sv_GW. The starting structure and the spin came from an earlier search over sites, shapes and spins, in r²SCAN and HSE06 in our DFT code. HSE06 relaxed it at that spin, aiming at forces under 0.05 eV/Å. Each method was then made self-consistent at that one structure and spin, from HSE06's orbitals. The contact term includes VASP's perturbative term for the core's polarisation at O, which VASP finds with a GGA's potential in every method. It leaves out the frozen core's polarisation at Si and Zr. The calculation is scalar-relativistic, with no spin–orbit coupling, and so has no g shift and no orbital term. It has no vibrations either. Nuclear spins, moments and abundances are from EasySpin's table, after Stone (IAEA INDC(NDS)-0658 and 0650).", "lab_check": "For nuclei other than transition-metal guests' own, the method passed its check against 73 measured couplings of 45 centres: HSE06's median error in a coupling's size was 7%, with 65 within 30%. DD-PBE0's was 7%, r²SCAN's 10% and PBEsol's 19%. HSE06's median error in 16 measured quadrupole couplings' sizes was 8%, and 58 of 71 centres had the point group of their source's model. Signs weren't checked, and many of the measured values were read from abstracts or from others' tables. Another 8 measured centres have no finished calculation.", "known_error": "In tests in HSE06 on a few centres, the largest coupling of the atom with the most spin changed by up to 7% in a cell twice as large (5 centres, in SiC, AlN, Si₃N₄ and HfO₂), by up to 3% with a higher cutoff and finer grids (9 centres), and by under 1% when relaxed further (10). In the first two of those tests, weaker couplings changed by up to 11% and 6%. All of those were at the Γ point. For five more centres in smaller cells of InGaZnO₄, In₂O₃ and ZnO, three of them at a mean-value point, the higher cutoff and finer grids changed none by over 4%. In narrower gaps the spin reaches further, and the errors are larger: for Se⁺ in Si, in PBEsol, 512 sites on a mesh changed the nearest Si's coupling by about 20%, and a weaker one by over a factor of two. Each PAW file was tested on a few small radicals or free ions, against all-electron X2C in PySCF in the same functional, with the coupling's operator by our own code. Each isotope below has VASP's error in a for the worst test with s-like spin, and for the worst with pure p or d spin, whose a comes from polarisation alone, where there was such a test. Those errors are percentages of the all-electron HSE06 value, and a positive one lies on the side away from zero. With p or d spin, much of r²SCAN's and PBEsol's difference from HSE06 in a is this error in the core's treatment, so b and the atoms' spins compare the functionals more fairly. The field gradients weren't tested in that way. Quadrupole couplings of B, Zn, Ga, Ge and In may be somewhat off. Searching 61 defects again, with three times the random moves, found a lower state at 7 of their 183 stable charges (4%).", "definitions": "Couplings are for H = S·A·I, with the state's whole spin S, and include the sign of the isotope's magnetic moment. The isotropic part a is the contact term. The axial part b is half of the dipolar principal value of largest size, so an axial tensor has a + 2b along its axis and a − b across it. At g = 2, 28.0 MHz splits a line by 1 mT. Vzz is the electric field gradient's principal value of largest size, and η is |Vxx − Vyy|/|Vzz|. In the methods other than HSE06, b and Vzz are from the principal values whose axes lie nearest to HSE06's. An atom's spin is the net spin, in electrons, of all the space that is nearer to it than to any other atom, so a vacancy's is shared among its neighbours. The parts by angular momentum are those within its PAW sphere, which misses much of a diffuse orbital and can take in some of a neighbour's. Places are in Å from the defect's middle. They and the axes are in the Cartesian frame of the primitive cell below. A small v is a vacancy.", "notes": ["A small a of Zr is rough, and wasn't used in finding the point group. The couplings were calculated with VASP's fine grid doubled. "], "structure_in_HSE06": {"in_words": "One Si lies 0.80 Å from a 7-fold site of Zr, with 4 O at 1.64 to 1.66 Å. One Si lies 0.34 Å from a 7-fold site of Zr, with 6 O at 1.77 to 1.90 Å. Those two atoms are 3.20 Å apart.", "atoms_as_element_x_y_z_spin": ["Si -0.40 0.90 1.26 0.00", "Si 0.40 -0.90 -1.26 0.00", "O -1.11 -0.11 2.34 0.00", "O -1.39 2.22 1.23 0.00", "O 1.23 0.74 1.44 0.34", "O -0.57 0.39 -0.30 0.02", "O -1.07 -1.89 -1.34 0.00", "O -0.25 -0.15 -2.77 0.00", "O 1.17 -1.71 0.17 0.00", "O 1.79 0.27 -1.62 0.00", "O 1.43 -2.18 -2.21 0.00", "O 1.28 0.29 3.52 0.60", "Zr -2.41 1.85 -0.62 0.00", "O 1.28 3.18 0.34 0.00"]}, "spin_on_all_atoms_by_element": {"HSE06": {"O": 1.03, "Si": -0.01, "Zr": -0.02}, "DD-PBE0": {"O": 1.02, "Si": 0.0, "Zr": -0.02}, "r²SCAN": {"O": 1.02, "Si": -0.01, "Zr": -0.02}, "PBEsol": {"O": 1.01, "Si": 0.0, "Zr": -0.01}}, "isotopes": {"²⁹Si": {"I": "1/2", "γ/2π_MHz/T": -8.465, "natural_abundance_percent": 4.6832, "tests_on_radicals": {"with s-like spin": {"all_electron_a_in_HSE06_MHz": -416, "VASP's_error_percent": {"HSE06": 1, "r²SCAN": -5, "PBEsol": 2}}, "with pure p spin": {"all_electron_a_in_HSE06_MHz": -145, "VASP's_error_percent": {"HSE06": 3, "r²SCAN": -15, "PBEsol": 8}}, "VASP's_error_in_b_in_HSE06_percent": -1}}, "¹⁷O": {"I": "5/2", "γ/2π_MHz/T": -5.774, "Q_barn": -0.0256, "natural_abundance_percent": 0.038, "tests_on_radicals": {"with s-like spin": {"all_electron_a_in_HSE06_MHz": -275, "VASP's_error_percent": {"HSE06": 3, "r²SCAN": 15, "PBEsol": 6}}, "with pure p spin": {"all_electron_a_in_HSE06_MHz": -58.8, "VASP's_error_percent": {"HSE06": 5, "r²SCAN": 69, "PBEsol": 19}}, "VASP's_error_in_b_in_HSE06_percent": 2}}, "⁹¹Zr": {"I": "5/2", "γ/2π_MHz/T": -3.975, "Q_barn": -0.176, "natural_abundance_percent": 11.22, "tests_on_radicals": {"with pure d spin": {"all_electron_a_in_HSE06_MHz": 241, "VASP's_error_percent": {"HSE06": 16, "r²SCAN": 58}}, "with s-like spin": {"all_electron_a_in_HSE06_MHz": -255, "VASP's_error_percent": {"HSE06": -12, "r²SCAN": -9, "PBEsol": -10}}, "VASP's_error_in_b_in_HSE06_percent": 0}}}, "about_the_shells": "No symmetry was imposed on the runs. The approximate point group has those of the crystal's operations that keep the nearby atoms within 0.07 Å (0.2 Å in a flexible network, if its bonds match), and the main spins and their couplings within 15%, in HSE06 or on a mesh if one was run. Spins and tensors are averaged over it, since the supercell and its k-point often have less symmetry than the defect. Where they split like nuclei by more than that, the group found is too low. A shell is the nuclei of one element that lie about as far from the defect's middle and whose principal values match within about 5% of the largest, by symmetry or by chance. Its values are their mean, and its place, neighbours and axis are those of one of them. Only the defect's own atoms, those with the most spin and the most strongly coupled are given, and none that lies nearly as close to the defect's image in the next cell. The values are for one frozen structure, whose spin can be gathered on fewer atoms than ESR finds. A real centre that hops or tunnels between like distortions shows their average, and one on another of the host's sites may differ.", "approximate_point_group": "C1", "shells": [{"nucleus": "²⁹Si", "count": 1, "role": "the defect's own", "place_Å": "-0.40 0.90 1.26", "from_the_nearest_atom_with_the_most_spin_Å": 2.89, "neighbours": "4 O at 1.64 to 1.66 Å", "spin_on_each_atom": {"HSE06": -0.004, "DD-PBE0": -0.004, "r²SCAN": -0.005, "PBEsol": -0.002}, "spin_in_its_sphere_in_HSE06": {"s": -0.002, "p": -0.004, "d": 0.001}, "isotropic_a_MHz": {"HSE06": 17.1, "DD-PBE0": 16.7, "r²SCAN": 18.4, "PBEsol": 16.0}, "axial_b_MHz": {"HSE06": -0.59, "DD-PBE0": -0.61, "r²SCAN": -0.54, "PBEsol": -0.59}, "principal_values_in_HSE06_MHz": [18.1, 17.3, 15.9], "axis_of_b_in_HSE06": "0.88 -0.27 0.40"}, {"nucleus": "²⁹Si", "count": 1, "role": "the defect's own", "place_Å": "0.40 -0.90 -1.26", "from_the_nearest_atom_with_the_most_spin_Å": 5.01, "neighbours": "6 O at 1.77 to 1.90 Å", "spin_on_each_atom": {"HSE06": 0.0, "DD-PBE0": 0.0, "r²SCAN": 0.0, "PBEsol": 0.0}, "isotropic_a_MHz": {"HSE06": -0.21, "DD-PBE0": -0.23, "r²SCAN": -0.09, "PBEsol": -0.11}, "axial_b_MHz": {"HSE06": -0.23, "DD-PBE0": -0.23, "r²SCAN": -0.23, "PBEsol": -0.23}, "principal_values_in_HSE06_MHz": [-0.68, 0.03, 0.01], "axis_of_b_in_HSE06": "0.28 0.49 0.83"}, {"nucleus": "¹⁷O", "count": 1, "role": "the one with the most spin in HSE06", "place_Å": "1.28 0.29 3.52", "neighbours": "1 O at 2.13 Å and 3 Zr at 2.16 to 2.21 Å", "spin_on_each_atom": {"HSE06": 0.599, "DD-PBE0": 0.585, "r²SCAN": 0.559, "PBEsol": 0.501}, "spin_in_its_sphere_in_HSE06": {"s": 0.014, "p": 0.511}, "isotropic_a_MHz": {"HSE06": -79.6, "DD-PBE0": -73.8, "r²SCAN": -105, "PBEsol": -52.4}, "core's_part_of_a_in_HSE06_MHz": 83.0, "axial_b_MHz": {"HSE06": -96.0, "DD-PBE0": -93.9, "r²SCAN": -90.1, "PBEsol": -78.5}, "principal_values_in_HSE06_MHz": [-272, 17.0, 15.9], "axis_of_b_in_HSE06": "0.19 -0.37 0.91", "quadrupole_coupling_eQVzz/h_MHz": {"HSE06": -8.76, "DD-PBE0": -8.47, "r²SCAN": -7.83, "PBEsol": -6.52}, "η_in_HSE06": 0.1}, {"nucleus": "¹⁷O", "count": 1, "place_Å": "1.23 0.74 1.44", "from_the_nearest_atom_with_the_most_spin_Å": 2.13, "neighbours": "1 Si at 1.65 Å and 2 Zr at 2.18 to 2.72 Å", "spin_on_each_atom": {"HSE06": 0.344, "DD-PBE0": 0.348, "r²SCAN": 0.348, "PBEsol": 0.348}, "spin_in_its_sphere_in_HSE06": {"s": 0.011, "p": 0.297}, "isotropic_a_MHz": {"HSE06": -72.4, "DD-PBE0": -68.4, "r²SCAN": -84.8, "PBEsol": -51.7}, "core's_part_of_a_in_HSE06_MHz": 48.8, "axial_b_MHz": {"HSE06": -57.7, "DD-PBE0": -58.1, "r²SCAN": -57.9, "PBEsol": -55.7}, "principal_values_in_HSE06_MHz": [-188, -15.3, -14.1], "axis_of_b_in_HSE06": "0.04 -0.03 1.00", "quadrupole_coupling_eQVzz/h_MHz": {"HSE06": 5.21, "DD-PBE0": 5.21, "r²SCAN": 5.07, "PBEsol": 4.89}, "η_in_HSE06": 0.38}, {"nucleus": "¹⁷O", "count": 1, "place_Å": "0.71 0.32 5.96", "from_the_nearest_atom_with_the_most_spin_Å": 2.5, "neighbours": "4 Zr at 2.15 to 2.37 Å", "spin_on_each_atom": {"HSE06": 0.039, "DD-PBE0": 0.041, "r²SCAN": 0.047, "PBEsol": 0.055}, "spin_in_its_sphere_in_HSE06": {"s": 0.002, "p": 0.035}, "isotropic_a_MHz": {"HSE06": -14.3, "DD-PBE0": -13.9, "r²SCAN": -16.7, "PBEsol": -12.6}, "core's_part_of_a_in_HSE06_MHz": 5.61, "axial_b_MHz": {"HSE06": -7.0, "DD-PBE0": -7.2, "r²SCAN": -8.2, "PBEsol": -8.84}, "principal_values_in_HSE06_MHz": [-28.3, -7.4, -7.25], "axis_of_b_in_HSE06": "-0.36 0.15 0.92", "quadrupole_coupling_eQVzz/h_MHz": {"HSE06": -0.84, "DD-PBE0": -0.85, "r²SCAN": -0.89, "PBEsol": -0.9}, "η_in_HSE06": 0.22}, {"nucleus": "⁹¹Zr", "count": 1, "place_Å": "2.23 -1.09 2.08", "from_the_nearest_atom_with_the_most_spin_Å": 2.21, "neighbours": "7 O at 2.05 to 2.26 Å", "spin_on_each_atom": {"HSE06": -0.013, "DD-PBE0": -0.012, "r²SCAN": -0.011, "PBEsol": -0.009}, "spin_in_its_sphere_in_HSE06": {"s": -0.002, "p": -0.001, "d": -0.008}, "isotropic_a_MHz": {"HSE06": 11.1, "DD-PBE0": 10.4, "r²SCAN": 10.1, "PBEsol": 8.96}, "axial_b_MHz": {"HSE06": 0.71, "DD-PBE0": 0.66, "r²SCAN": 0.69, "PBEsol": 0.48}, "principal_values_in_HSE06_MHz": [12.5, 10.6, 10.1], "axis_of_b_in_HSE06": "-0.57 0.76 0.30", "quadrupole_coupling_eQVzz/h_MHz": {"HSE06": -42.7, "DD-PBE0": -42.7, "r²SCAN": -42.9, "PBEsol": -42.4}, "η_in_HSE06": 0.21}, {"nucleus": "⁹¹Zr", "count": 1, "place_Å": "1.86 1.99 4.73", "from_the_nearest_atom_with_the_most_spin_Å": 2.16, "neighbours": "7 O at 2.04 to 2.37 Å", "spin_on_each_atom": {"HSE06": -0.005, "DD-PBE0": -0.005, "r²SCAN": -0.006, "PBEsol": -0.004}, "spin_in_its_sphere_in_HSE06": {"s": -0.001, "d": -0.004}, "isotropic_a_MHz": {"HSE06": 8.94, "DD-PBE0": 8.23, "r²SCAN": 8.52, "PBEsol": 7.54}, "axial_b_MHz": {"HSE06": -0.4, "DD-PBE0": -0.39, "r²SCAN": -0.37, "PBEsol": -0.31}, "principal_values_in_HSE06_MHz": [9.74, 8.94, 8.13], "quadrupole_coupling_eQVzz/h_MHz": {"HSE06": 30.6, "DD-PBE0": 30.3, "r²SCAN": 29.4, "PBEsol": 28.6}, "η_in_HSE06": 0.77}, {"nucleus": "¹⁷O", "count": 1, "place_Å": "-0.57 0.39 -0.30", "from_the_nearest_atom_with_the_most_spin_Å": 4.26, "neighbours": "2 Si at 1.66 to 1.88 Å and 1 Zr at 2.37 Å", "spin_on_each_atom": {"HSE06": 0.019, "DD-PBE0": 0.02, "r²SCAN": 0.026, "PBEsol": 0.035}, "spin_in_its_sphere_in_HSE06": {"p": 0.017}, "isotropic_a_MHz": {"HSE06": -2.39, "DD-PBE0": -2.33, "r²SCAN": -3.92, "PBEsol": -2.04}, "core's_part_of_a_in_HSE06_MHz": 2.86, "axial_b_MHz": {"HSE06": -3.56, "DD-PBE0": -3.83, "r²SCAN": -4.8, "PBEsol": -5.89}, "principal_values_in_HSE06_MHz": [-9.51, 1.22, 1.13], "axis_of_b_in_HSE06": "0.81 0.31 0.49", "quadrupole_coupling_eQVzz/h_MHz": {"HSE06": -4.26, "DD-PBE0": -4.22, "r²SCAN": -4.03, "PBEsol": -3.9}, "η_in_HSE06": 0.93}], "agreement_between_methods": {"about": "Each is against HSE06. The overlap is 1 − Σ|s − s′|/Σ(|s| + |s′|) over all atoms, and is 1 where their spins are the same. The counts and the mean are over the shells above that have a principal value of 5 MHz or more in HSE06, and the mean is of the changes' sizes, in the principal value whose axis lies nearest to that of HSE06's largest. DD-PBE0 has nearly HSE06's share of exact exchange in this host, so their agreement is little test.", "DD-PBE0": {"overlap_of_the_atoms'_spins": 0.99, "shells_with_the_same_sign_of_a": "7 of 7", "same_strongest_shell": true, "mean_change_in_the_largest_principal_value_percent": 4}, "r²SCAN": {"overlap_of_the_atoms'_spins": 0.96, "shells_with_the_same_sign_of_a": "7 of 7", "same_strongest_shell": true, "mean_change_in_the_largest_principal_value_percent": 13}, "PBEsol": {"overlap_of_the_atoms'_spins": 0.91, "shells_with_the_same_sign_of_a": "7 of 7", "same_strongest_shell": true, "mean_change_in_the_largest_principal_value_percent": 19}}, "host_crystal": {"space_group": "P2_1/c", "primitive_cell_Å": ["5.1534 0.0000 -0.0098", "0.0000 5.2249 0.0000", "-0.8617 0.0000 5.2606"], "supercell_matrix": [[-1, -2, -1], [1, -2, 1], [-2, 1, 1]], "nearest_image_Å": 12.5}, "run_times": ["a rough start in PBEsol or PBEsol+U, an HSE06 relaxation, and the couplings in HSE06 and then in the three other methods, in VASP (144 atoms): 10,546 s on 16 vCPUs (AMD EPYC)."]}